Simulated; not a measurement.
{"formula": "YSc3Se6", "space_group": "P2_1/m", "property": "point defect", "of": {"defect": "Sc on Y's site"}, "method": {"name": "r²SCAN supercell at one k-point, searched from several starting structures in PBEsol, corrected for its size, and set against HSE06's band edges", "program": "VASP 6.6.1, with our DFT code for the band edges and the permittivity, and pydefect 0.10.1 for the correction"}, "notes": ["Charges from +2 to −2 were calculated, in a supercell of 60 atoms whose images lie 11.4 Å apart. There, at one mean-value k-point, away from Γ, VASP relaxed 15 defect structures with PBEsol, and then, with r²SCAN, the best at each charge that the defect held. A relaxation stops, often at its first step in the second functional, once it is predicted to gain under 4 meV more in the first or 8 meV in the second, and that gain is counted. One that runs out of steps may have up to 50 meV left. The size correction (after Kumagai and Oba) uses a static permittivity of 18 to 22 by axis.", "Where Sc has a partly filled d or f shell, its levels are less sure, since r²SCAN misplaces such a shell.", "An electron that might trap itself beside it wasn't sought. Only the nearest neighbours are listed, so longer bonds may be left out."], "caution": "Some of these results are doubtful; see the notes after them.", "values": {"host_band_gap_eV": 1.17, "stable_charges": [0], "transition_levels": [], "formation_energy_with_fermi_level_at_valence_band_top_eV": {"0": 0.56}, "formation_energy_with_fermi_level_in_mid_gap_eV": 0.56}, "structure": {"cell": {"a": 11.561, "b": 3.909, "c": 11.381, "beta": 112.37}, "sites": [["Y", "2e", 0.0491, 0.25, 0.2056], ["Sc", "2e", 0.1662, 0.25, 0.5957], ["Sc", "2e", 0.437, 0.25, 0.338], ["Sc", "2e", 0.7058, 0.25, 0.9802], ["Se", "2e", 0.1064, 0.25, 0.9684], ["Se", "2e", 0.3923, 0.25, 0.5616], ["Se", "2e", 0.4534, 0.25, 0.113], ["Se", "2e", 0.7418, 0.25, 0.757], ["Se", "2e", 0.7911, 0.25, 0.2385], ["Se", "2e", 0.9264, 0.25, 0.5878]], "relaxed_in": "r²SCAN", "starting_structure": "a calculated one from the Alexandria database"}, "ground_state": {"method": "r²SCAN", "program": "our DFT code", "energy_above_hull_meV_per_atom": 38, "magnetic_order": "none"}, "notes_on_the_results": {"notes": ["Aligned by the mean electrostatic potential, HSE06's valence-band top lies 0.21 eV below r²SCAN's, and its conduction-band bottom 0.18 eV above r²SCAN's, whose gap is 0.78 eV with the supercell's settings. Unless it is said below, a deep level stays put while those edges move, so its depth changes by that edge's shift.", "The defect is neutral at every Fermi level, with no level in the gap.", "At a charge of 0, it has 8 Se at 2.75 to 3.06 Å, where Y had 8 Se at 2.87 to 3.14 Å.", "These energies put the crystal 38 meV per atom above its competing phases of other formulas, so it is taken as level with them, which narrows the chemical potentials' range or fixes them.", "The remaining notes are on the crystal's structure and ground state.", "At its size, the gap in r²SCAN is typically 20 to 40% too narrow, by our tests, and can be under half the real one."], "on_the_method": {"known_error": "This sort of defect wasn't checked systematically, but donors' levels deeper than 0.1 eV were 0.4 eV from measured ones on average, and anion vacancies' 0.6 eV; formation energies were 0.5 eV off for Schottky and Frenkel pairs, nearly all in halides, and a like calculation of neutral oxygen vacancies was 0.8 eV off."}}, "run_times": {"this_property": ["Our DFT code, r²SCAN single point (20 atoms, 24 k-points): 44 s on 4 vCPUs (Intel Xeon).", "Our DFT code, HSE06 single point (20 atoms, 48 k-points): 3.9 min on 32 vCPUs (Intel Xeon).", "Our DFT code, r²SCAN single point with band energies (20 atoms, 48 k-points, bands at 4 k-points): 11 s on 16 vCPUs (AMD EPYC).", "Our DFT code, r²SCAN DFPT Γ-point phonons, permittivity and Born charges with their ground state (20 atoms, 90 k-points, further k-points of its own for the field's response): 5.5 min on 16 vCPUs (AMD EPYC).", "pydefect, finite-size charge corrections, 12 runs: 2 to 3 s each on 4 vCPUs, summing to 26 s.", "Its runs, timed or not, include those on the perfect crystal, and any on an element, but not those behind its hull of competing phases."]}}